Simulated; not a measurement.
{"formula": "Ni2Pt5Cu2", "space_group": "C2/m", "property": "Bader charges", "method": {"name": "r²SCAN, with Bader's analysis of the density", "program": "our DFT code", "known_error": "In our tests on over 100 crystals, our DFT code's and VASP's mean charges of an element differed by 0.01 e in the median, and by about 0.3 e at most, in perchlorates, where our DFT code's match a calculation with all the electrons."}, "notes": ["Sites are numbered by element in the order of the structure's list, and are given only where an element's atoms differ by 0.05 e or more.", "A Bader charge is not an oxidation state: in a salt it's usually smaller, and in an alloy it also counts how the atoms share the space.", "Our own script averages the atoms' charges, and gives any maximum of the density on a bond between two like atoms of a non-metal or metalloid to those atoms.", "Electrons between the atoms, as in an electride, count as an atom's unless the density has a maximum there.", "The values leave out spin–orbit coupling.", "The remaining notes are on the crystal's structure and ground state.", "r²SCAN can give a metal moments that are too large, or that the real one lacks, and can choose the wrong order."], "structure": {"cell": {"a": 8.466, "b": 3.769, "c": 8.095, "beta": 108.24}, "sites": [["Ni", "4i", 0.3324, 0, 0.1115], ["Pt", "2a", 0, 0, 0], ["Pt", "4i", 0.0017, 0, 0.3363], ["Pt", "4i", 0.3289, 0, 0.7805], ["Cu", "4i", 0.3335, 0, 0.4454]], "relaxed_in": "r²SCAN", "starting_structure": "a calculated one from the Alexandria database"}, "values": {"mean_charges_e": {"Ni": 0.44, "Pt": -0.32, "Cu": 0.37}, "charges_of_unlike_sites_e": {"Pt1": -0.28, "Pt2": -0.34, "Pt3": -0.33}, "mean_basin_volumes_Å3": {"Ni": 10.1, "Pt": 16.3, "Cu": 10.3}}, "ground_state": {"method": "r²SCAN", "program": "our DFT code", "energy_above_hull_meV_per_atom": 61, "magnetic_order": "ferromagnetic"}, "run_times": {"this_property": ["Our DFT code, r²SCAN single point with Bader charges (9 atoms, 784 k-points, spin-polarised): 63 s on 16 vCPUs (Intel Xeon)."]}}